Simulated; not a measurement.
{"material": "amorphous Si₈₁Ca₁₉ oxynitride with 77% N", "family": "silicate glasses and oxynitrides", "design": {"base": "Si", "second": "Ca", "second_percent": 19, "third": null, "third_percent": 0, "fourth": null, "fourth_percent": 0, "nitrogen": 77}, "nominal_atomic_percent": {"Ca": 8.24, "N": 43.62, "O": 13.03, "Si": 35.11}, "method": "One cell of this glass, which learned potentials quenched from the melt and DFT then relaxed. One cell's values scatter about the glass's. Springs kept the hot anions from pairing. So fast a quench leaves more disorder than a real glass has, and the composition may really crystallise or unmix. VASP then calculated the cells in r²SCAN+rVV10 at one k-point, without spin. A cell counts as relaxed if no force is over 0.15 eV/Å. A learned potential proposes how the ions follow a strain or a field, and directions in which it slides are pinned. That can leave one cell's modulus a fifth too high. The moduli are Voigt's averages, an upper bound. Neighbours are counted within 1.32 times the cation's usual distance to its three nearest anions, and their means are over the cations. The mean bond length averages each kind of bond's median. The formation energy is from the elements' crystals and molecules, whose runs had their own cutoff and k-meshes, with no correction. The electrons' responses are plain r²SCAN's. The spectrum is of independent electrons on a finer mesh, with the empty bands raised by HSE06's shift. Tauc's line is fitted where α is 30,000 to 200,000 per cm, and no gap is given where it ends well below the cells' lowest transitions. The index is at 633 nm, from ε∞ in a finite field, with that spectrum's dispersion.", "check_against_measurements": {"summary": "Against measurements on dense films and bulk glasses of oxides and oxynitrides, this method's mean error, and its root-mean-square error in a change, were: density 1% low and 5% (45 cases); Young's modulus 18% low and 21% (29 cases); index 1% high and 3% (34 cases); dielectric constant κ 3% low and 37% (76 cases); Tauc gap 13% low and 23% (31 cases, and 1 with no value). Over amorphous materials of all sorts, they were 1% high and 2% for 50 bond lengths, and 1% high and 13% for 53 coordination numbers. No formation energy or thermal conductivity was compared.", "properties": {"density": {"bar": "met", "least_change_taken_as_resolved": "12%"}, "Young's modulus": {"bar": "missed, with an error in a change of 21% (23% among films), against a bar of 11% and 64% for predicting no change", "least_change_taken_as_resolved": "26%"}, "refractive index": {"bar": "missed, with an error in a change of 4.1% among films, against a bar of 3.5% and 19% for predicting no change", "least_change_taken_as_resolved": "7%"}, "dielectric constant κ": {"bar": "missed, with an error in a change of 37% (45% among films), against a bar of 15% and 90% for predicting no change", "least_change_taken_as_resolved": "45%"}, "Tauc gap": {"bar": "missed, with an error in a change of 23%, against a bar of 9% and 39% for predicting no change", "least_change_taken_as_resolved": "26%"}, "mean bond length": {"bar": "missed, with an error in a change of 2.7% among films, against a bar of 2% and 22% for predicting no change", "least_change_taken_as_resolved": "4%"}, "mean coordination number": {"bar": "missed, with an error in a change of 13% (15% among films), against a bar of 10% and 69% for predicting no change", "least_change_taken_as_resolved": "17%"}}}, "atoms_in_the_cell": {"Ca": 8, "N": 44, "O": 12, "Si": 35}, "density_g_per_cm3": 2.884, "youngs_modulus_gpa": 171.781, "mean_coordination": 4.488, "mean_bond_length_angstrom": 1.945, "formation_energy_ev_per_atom": -1.549, "bulk_modulus_gpa": 112.711, "shear_modulus_gpa": 68.934, "failures": [], "structure_from_the_learned_potential": {"cubic_cell_side_angstrom": 10.708, "positions_angstrom": {"Ca": [[6.433, 0.536, 7.194], [1.367, 5.065, 3.075], [6.774, 5.948, 10.235], [5.9, 4.918, 2.846], [9.855, 7.824, 7.137], [3.932, 2.024, 4.952], [5.953, 1.458, 0.342], [10.553, 0.935, 4.823]], "N": [[2.803, 3.099, 0.844], [10.222, 0.424, 9.279], [6.798, 7.933, 9.085], [1.347, 1.362, 1.491], [8.868, 6.531, 5.437], [3.495, 5.824, 10.648], [8.2, 2.061, 8.306], [9.485, 8.539, 9.342], [4.952, 1.625, 8.855], [1.036, 9.749, 2.707], [10.631, 2.259, 7.185], [8.317, 4.067, 6.711], [4.307, 1.214, 2.503], [9.497, 8.249, 3.3], [3.168, 8.29, 1.166], [2.327, 3.688, 6.369], [3.015, 9.067, 6.341], [0.265, 9.341, 5.403], [1.373, 9.344, 10.599], [1.943, 0.884, 5.851], [8.522, 1.953, 0.393], [3.785, 4.053, 9.011], [10.439, 3.892, 1.565], [10.233, 4.176, 4.433], [3.834, 8.647, 8.962], [9.487, 10.197, 1.213], [0.254, 2.971, 10.035], [8.343, 1.559, 5.42], [8.678, 4.547, 9.82], [7.836, 8.147, 0.954], [6.896, 7.504, 3.656], [1.545, 7.468, 3.276], [5.123, 10.595, 4.809], [2.424, 6.44, 7.816], [3.573, 5.829, 2.711], [5.923, 5.531, 5.284], [3.536, 0.303, 10.706], [1.142, 9.208, 7.933], [7.121, 0.849, 2.836], [2.045, 1.588, 8.471], [5.42, 2.962, 6.639], [7.381, 10.516, 9.791], [5.659, 8.329, 6.495], [4.374, 7.84, 4.376]], "O": [[5.011, 6.321, 8.344], [5.554, 6.956, 1.329], [0.19, 5.47, 6.743], [6.38, 4.066, 8.796], [8.189, 3.147, 2.9], [8.596, 5.646, 2.785], [5.663, 9.507, 2.145], [5.385, 3.895, 0.728], [9.844, 1.227, 2.774], [0.018, 7.645, 1.141], [6.303, 3.096, 4.373], [2.357, 5.982, 5.14]], "Si": [[3.871, 6.754, 1.319], [5.051, 3.219, 8.233], [0.203, 0.212, 1.897], [1.559, 9.959, 6.323], [1.451, 8.441, 1.564], [3.92, 4.147, 0.068], [9.409, 4.208, 2.984], [5.47, 0.106, 3.135], [5.839, 7.169, 5.053], [8.602, 0.921, 9.623], [9.389, 8.49, 1.585], [5.432, 7.916, 8.204], [1.85, 5.293, 6.541], [1.072, 2.906, 0.811], [6.354, 4.051, 5.799], [7.906, 8.871, 9.888], [8.544, 0.843, 1.778], [3.079, 9.285, 10.451], [7.561, 2.076, 4.006], [9.613, 5.076, 5.75], [0.393, 8.635, 3.886], [3.585, 5.762, 8.902], [4.467, 9.163, 5.472], [9.483, 3.473, 0.091], [3.039, 6.919, 3.944], [8.532, 6.974, 3.882], [0.379, 1.783, 8.836], [3.084, 1.366, 1.385], [7.959, 3.793, 8.523], [8.96, 2.381, 6.763], [1.659, 2.249, 6.812], [6.508, 8.12, 2.068], [2.58, 8.231, 7.802], [3.434, 1.173, 9.253], [0.151, 9.499, 9.388]]}}, "structure_relaxed_by_dft": {"cubic_cell_side_angstrom": 10.674, "positions_angstrom": {"Ca": [[6.409, 0.562, 7.122], [1.583, 4.665, 3.378], [6.72, 5.932, 10.205], [5.949, 4.907, 2.826], [9.88, 7.754, 7.141], [3.939, 2.015, 4.907], [5.929, 1.425, 0.334], [10.415, 0.772, 4.84]], "N": [[2.805, 3.102, 0.86], [10.192, 0.441, 9.23], [6.766, 7.907, 9.073], [1.337, 1.377, 1.501], [8.854, 6.541, 5.43], [3.513, 5.8, 10.613], [8.178, 2.076, 8.285], [9.442, 8.536, 9.294], [4.945, 1.604, 8.811], [1.033, 9.701, 2.725], [10.589, 2.266, 7.137], [8.26, 4.07, 6.675], [4.294, 1.224, 2.501], [9.439, 8.262, 3.294], [3.146, 8.238, 1.173], [2.292, 3.673, 6.206], [3.03, 9.067, 6.355], [0.275, 9.221, 5.412], [1.362, 9.31, 10.578], [1.891, 0.86, 5.766], [8.52, 1.981, 0.386], [3.76, 4.029, 8.965], [10.432, 3.907, 1.565], [10.195, 4.173, 4.438], [3.833, 8.631, 8.95], [9.467, 10.189, 1.212], [0.273, 2.994, 9.984], [8.279, 1.551, 5.409], [8.639, 4.569, 9.789], [7.795, 8.143, 0.947], [6.863, 7.494, 3.642], [1.503, 7.383, 3.237], [5.124, 10.581, 4.803], [2.405, 6.419, 7.811], [3.581, 5.772, 2.727], [5.901, 5.512, 5.246], [3.512, 0.313, 10.667], [1.146, 9.194, 7.92], [7.1, 0.863, 2.807], [2.046, 1.597, 8.386], [5.396, 2.939, 6.6], [7.36, 10.5, 9.781], [5.653, 8.306, 6.466], [4.335, 7.83, 4.355]], "O": [[4.992, 6.303, 8.299], [5.534, 6.926, 1.333], [0.179, 5.438, 6.75], [6.345, 4.059, 8.752], [8.185, 3.17, 2.893], [8.551, 5.652, 2.783], [5.62, 9.487, 2.126], [5.389, 3.858, 0.708], [9.825, 1.244, 2.794], [10.656, 7.628, 1.114], [6.271, 3.086, 4.34], [2.351, 6.02, 5.166]], "Si": [[3.855, 6.709, 1.334], [5.029, 3.195, 8.194], [0.216, 0.211, 1.916], [1.556, 9.908, 6.301], [1.429, 8.379, 1.562], [3.921, 4.127, 0.06], [9.412, 4.243, 2.965], [5.455, 0.115, 3.123], [5.809, 7.15, 5.027], [8.581, 0.937, 9.599], [9.344, 8.483, 1.577], [5.419, 7.901, 8.173], [1.841, 5.286, 6.537], [1.074, 2.927, 0.804], [6.335, 4.041, 5.779], [7.873, 8.853, 9.86], [8.533, 0.877, 1.763], [3.067, 9.256, 10.439], [7.536, 2.086, 3.971], [9.565, 5.073, 5.74], [0.382, 8.558, 3.873], [3.574, 5.739, 8.877], [4.457, 9.144, 5.453], [9.469, 3.501, 0.083], [3.006, 6.897, 3.907], [8.496, 6.981, 3.876], [0.386, 1.799, 8.789], [3.07, 1.37, 1.38], [7.924, 3.797, 8.5], [8.919, 2.392, 6.731], [1.63, 2.231, 6.722], [6.478, 8.103, 2.06], [2.578, 8.213, 7.801], [3.423, 1.149, 9.188], [0.15, 9.484, 9.364]]}}, "run_times": ["melt and quench on the learned potential PET-MAD-S 1.6 (with VASP's single points, to correct its pressure), 6 runs (97 to 104 atoms): 3,283 to 6,661 s each on 4 vCPUs (AMD EPYC, Intel Xeon).", "r²SCAN+rVV10 relaxation in VASP, 6 runs (97 to 104 atoms): 339 to 1,431 s each on 16 vCPUs (AMD EPYC, Intel Xeon).", "r²SCAN response to a field in VASP, 3 runs (97 to 104 atoms): 1,112 to 1,465 s each on 16 vCPUs (AMD EPYC).", "r²SCAN+rVV10 force constants in VASP, 3 runs (97 to 104 atoms): 435 to 548 s each on 16 vCPUs (AMD EPYC, Intel Xeon).", "r²SCAN+rVV10 elastic constants in VASP, 6 runs (97 to 104 atoms): 571 to 6,803 s each on 16 vCPUs (AMD EPYC).", "HSE06 levels in VASP, 4 runs (97 to 104 atoms): 102 to 819 s each on 16 vCPUs (AMD EPYC, Intel Xeon).", "r²SCAN optical spectrum in VASP, 4 runs (97 to 104 atoms): 402 to 844 s each on 16 vCPUs (AMD EPYC).", "r²SCAN response to a field in VASP, with no result: 147 s on 16 vCPUs (AMD EPYC)."]}